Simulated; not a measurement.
{"material": "amorphous Si₀.₆Ho₀.₄O₁.₈ on 4H-SiC", "family": "amorphous insulators on GaN and silicon carbide", "design": {"channel": "4H-SiC", "host": "Si", "guest": "Ho", "share": 0.4, "nitrogen": 0}, "what": "one periodic stack of amorphous Si₀.₆Ho₀.₄O₁.₈ and 4H-SiC(0001), with two interfaces", "formula": "Ho14C120H24O75Si141", "method": "Quenched from the melt with the learned potential PET-MAD, and partly relaxed in r²SCAN (our DFT code) with the channel's inner planes held. The barriers use this stack's line-up, HSE06 edges for the channel, and dielectric-dependent PBE0 edges for the vibrating glass. The channel is two mirrored halves, whose backs are capped with hydrogen and face each other across a gap.", "check_against_measurements": {"summary": "Barriers for holes were compared with 18 photoemission values from three groups, mostly of simple oxides on GaN. A change of insulator within one group's values was 0.63 eV off, against 1.03 eV for predicting no change, but among the metal oxides alone it was hardly better than predicting no change. Barriers for electrons failed the same check (1.6 eV off, no better than no change), and oxynitrides, the interface's own dipole and the other properties are unchecked.", "properties": {"barrier for holes": {"bar": "missed, with an error in a change of 0.63 eV, where 0.5 was allowed and predicting no change gives 1.03", "least_change_taken_as_resolved": "0.65 eV"}}, "failed": {"barrier for electrons": "an error in a change of 1.63 eV, against a bar of 0.50 and 1.60 for predicting no change"}}, "known_limit": "Against 12 measured cases on GaN and SiC, ten of this method's conduction edges were within about 0.8 eV, as often high as low. MgO's was about 3 eV too low, and that of an oxide of Al and Ti 1.5 eV too high. So a change in the barrier for electrons between insulators was no better than predicting none. Where our DFT code holds a lanthanide's 4f shell in the core, it uses pslibrary's PAW files with an added f projector. That projector was set by agreement with VASP, so a repeat in VASP isn't wholly independent.", "caveats": ["The learned potential treated Ho as Y. DFT has Ho with its 4f shell in the core, so the edges leave out any 4f levels.", "By our own rule, a cell is partly crystallised if its cations' strongest Bragg peak is over half a perfect crystal's. Glassy ones have 0.15 to 0.4 of it, and some lie between.", "The hybrid's gaps of these glasses can miss those of real films by about 2 eV either way. Silica's is 9.9 eV against a measured 8.9 (Afanas'ev and Stesmans, 2000), and MgO's barriers on GaN are 2.3 eV for holes and 0.1 for electrons, against a measured 1.2 and 2.8 (Supardan and colleagues, 2019)."], "against_photoemission": "This very pair wasn't compared. In the check's SiO₂ on 4H-SiC, the insulator's conduction edge over the channel's valence edge is 0.13 eV above one group's measured value, and the barrier for holes is 0.88 eV above one group's measured value. This design may miss by another amount.", "quench_ps": 13.8, "partly_crystallised": false, "strongest_bragg_peak_of_the_cations": 0.26, "barriers_ev": {"electrons": 2.396, "holes": 2.181}, "r2scan_gap_at_one_k_point_ev": 2.13, "largest_force_left_ev_angstrom": 0.041, "structure_from_learned_potential": {"lattice_angstrom": [[9.228, 5.328, 0.0], [-9.228, 5.328, 0.0], [0.0, 0.0, 45.323]], "sites_fractional": [["Si", 0.9949, 0.4977, 0.6033], ["Si", 0.1674, 0.8362, 0.5976], ["Si", 0.0024, 0.0061, 0.6063], ["Si", 0.1633, 0.3404, 0.6056], ["Si", 0.3377, 0.671, 0.6059], ["Si", 0.3347, 0.1772, 0.6054], ["Si", 0.4999, 0.5067, 0.6018], ["Si", 0.6672, 0.8409, 0.6061], ["Si", 0.5037, 0.002, 0.6067], ["Si", 0.6619, 0.3376, 0.6059], ["Si", 0.8358, 0.6709, 0.6053], ["Si", 0.8353, 0.1693, 0.6044], ["C", 0.166, 0.6676, 0.5915], ["C", 0.3349, 0.0065, 0.5928], ["C", 0.1677, 0.173, 0.5921], ["C", 0.3307, 0.5029, 0.5905], ["C", 0.5007, 0.837, 0.5906], ["C", 0.499, 0.3362, 0.5897], ["C", 0.6706, 0.6741, 0.5914], ["C", 0.8356, 0.0032, 0.5911], ["C", 0.6674, 0.1719, 0.5923], ["C", 0.8302, 0.5024, 0.5913], ["C", 0.0008, 0.8377, 0.5908], ["C", 0.9988, 0.3352, 0.5892], ["Si", 0.1668, 0.6663, 0.5487], ["Si", 0.3343, 0.0018, 0.5491], ["Si", 0.1668, 0.1685, 0.5497], ["Si", 0.3324, 0.5003, 0.5491], ["Si", 0.5008, 0.834, 0.5495], ["Si", 0.4996, 0.3333, 0.5486], ["Si", 0.6676, 0.6685, 0.5494], ["Si", 0.8335, 0.0007, 0.5495], ["Si", 0.6671, 0.1676, 0.5499], ["Si", 0.8317, 0.4996, 0.5493], ["Si", 0.9994, 0.834, 0.5485], ["Si", 0.9996, 0.333, 0.5485], ["C", 0.1667, 0.5, 0.5353], ["C", 0.3333, 0.8333, 0.5353], ["C", 0.1667, 1.0, 0.5353], ["C", 0.3333, 0.3333, 0.5353], ["C", 0.5, 0.6667, 0.5353], ["C", 0.5, 0.1667, 0.5353], ["C", 0.6667, 0.5, 0.5353], ["C", 0.8333, 0.8333, 0.5353], ["C", 0.6667, 1.0, 0.5353], ["C", 0.8333, 0.3333, 0.5353], ["C", 0.0, 0.6667, 0.5353], ["C", 0.0, 0.1667, 0.5353], ["Si", 0.1667, 0.5, 0.4935], ["Si", 0.3333, 0.8333, 0.4935], ["Si", 0.1667, 1.0, 0.4935], ["Si", 0.3333, 0.3333, 0.4935], ["Si", 0.5, 0.6667, 0.4935], ["Si", 0.5, 0.1667, 0.4935], ["Si", 0.6667, 0.5, 0.4935], ["Si", 0.8333, 0.8333, 0.4935], ["Si", 0.6667, 1.0, 0.4935], ["Si", 0.8333, 0.3333, 0.4935], ["Si", 0.0, 0.6667, 0.4935], ["Si", 0.0, 0.1667, 0.4935], ["C", 0.1667, 0.6667, 0.4796], ["C", 0.3333, 0.0, 0.4796], ["C", 0.1667, 0.1667, 0.4796], ["C", 0.3333, 0.5, 0.4796], ["C", 0.5, 0.8333, 0.4796], ["C", 0.5, 0.3333, 0.4796], ["C", 0.6667, 0.6667, 0.4796], ["C", 0.8333, 0.0, 0.4796], ["C", 0.6667, 0.1667, 0.4796], ["C", 0.8333, 0.5, 0.4796], ["C", 0.0, 0.8333, 0.4796], ["C", 0.0, 0.3333, 0.4796], ["Si", 0.1667, 0.6667, 0.438], ["Si", 0.3333, 0.0, 0.438], ["Si", 0.1667, 0.1667, 0.438], ["Si", 0.3333, 0.5, 0.438], ["Si", 0.5, 0.8333, 0.438], ["Si", 0.5, 0.3333, 0.438], ["Si", 0.6667, 0.6667, 0.438], ["Si", 0.8333, 0.0, 0.438], ["Si", 0.6667, 0.1667, 0.438], ["Si", 0.8333, 0.5, 0.438], ["Si", 0.0, 0.8333, 0.438], ["Si", 0.0, 0.3333, 0.438], ["C", 1.0, 0.5, 0.4242], ["C", 0.1667, 0.8333, 0.4242], ["C", 0.0, 0.0, 0.4242], ["C", 0.1667, 0.3333, 0.4242], ["C", 0.3333, 0.6667, 0.4242], ["C", 0.3333, 0.1667, 0.4242], ["C", 0.5, 0.5, 0.4242], ["C", 0.6667, 0.8333, 0.4242], ["C", 0.5, 1.0, 0.4242], ["C", 0.6667, 0.3333, 0.4242], ["C", 0.8333, 0.6667, 0.4242], ["C", 0.8333, 0.1667, 0.4242], ["Si", 1.0, 0.5, 0.3824], ["Si", 0.1667, 0.8333, 0.3824], ["Si", 0.0, 0.0, 0.3824], ["Si", 0.1667, 0.3333, 0.3824], ["Si", 0.3333, 0.6667, 0.3824], ["Si", 0.3333, 0.1667, 0.3824], ["Si", 0.5, 0.5, 0.3824], ["Si", 0.6667, 0.8333, 0.3824], ["Si", 0.5, 1.0, 0.3824], ["Si", 0.6667, 0.3333, 0.3824], ["Si", 0.8333, 0.6667, 0.3824], ["Si", 0.8333, 0.1667, 0.3824], ["C", 0.1667, 0.6667, 0.3685], ["C", 0.3333, 0.0, 0.3685], ["C", 0.1667, 0.1667, 0.3685], ["C", 0.3333, 0.5, 0.3685], ["C", 0.5, 0.8333, 0.3685], ["C", 0.5, 0.3333, 0.3685], ["C", 0.6667, 0.6667, 0.3685], ["C", 0.8333, 0.0, 0.3685], ["C", 0.6667, 0.1667, 0.3685], ["C", 0.8333, 0.5, 0.3685], ["C", 0.0, 0.8333, 0.3685], ["C", 0.0, 0.3333, 0.3685], ["H", 0.1667, 0.6667, 0.3449], ["H", 0.3333, 0.0, 0.3449], ["H", 0.1667, 0.1667, 0.3449], ["H", 0.3333, 0.5, 0.3449], ["H", 0.5, 0.8333, 0.3449], ["H", 0.5, 0.3333, 0.3449], ["H", 0.6667, 0.6667, 0.3449], ["H", 0.8333, 0.0, 0.3449], ["H", 0.6667, 0.1667, 0.3449], ["H", 0.8333, 0.5, 0.3449], ["H", 0.0, 0.8333, 0.3449], ["H", 0.0, 0.3333, 0.3449], ["Si", 0.9929, 0.4911, 0.999], ["Si", 0.1658, 0.8335, 0.0006], ["Si", 0.9965, 0.9999, 0.9965], ["Si", 0.1703, 0.3336, 0.9973], ["Si", 0.3309, 0.6673, 0.001], ["Si", 0.332, 0.165, 0.9983], ["Si", 0.5019, 0.5, 0.001], ["Si", 0.6661, 0.8292, 0.0014], ["Si", 0.4984, 0.9992, 0.0017], ["Si", 0.6651, 0.3313, 0.0014], ["Si", 0.8323, 0.6638, 0.0019], ["Si", 0.8312, 0.1638, 0.0006], ["C", 0.1606, 0.6617, 0.0133], ["C", 0.3319, 0.9998, 0.0144], ["C", 0.1649, 0.1654, 0.012], ["C", 0.3343, 0.5009, 0.0129], ["C", 0.4993, 0.8317, 0.0143], ["C", 0.4986, 0.3323, 0.0136], ["C", 0.6658, 0.6643, 0.0156], ["C", 0.8313, 0.998, 0.0134], ["C", 0.6652, 0.1648, 0.0146], ["C", 0.8332, 0.4974, 0.0145], ["C", 0.9994, 0.8343, 0.0127], ["C", 0.0014, 0.3307, 0.013], ["Si", 0.1648, 0.6652, 0.0555], ["Si", 0.3328, 0.0004, 0.0557], ["Si", 0.1658, 0.1662, 0.0544], ["Si", 0.3333, 0.4999, 0.0553], ["Si", 0.5, 0.833, 0.056], ["Si", 0.4995, 0.333, 0.0555], ["Si", 0.6663, 0.6661, 0.0565], ["Si", 0.8335, 0.0, 0.0553], ["Si", 0.6663, 0.1662, 0.056], ["Si", 0.8338, 0.4996, 0.0559], ["Si", 0.0004, 0.8344, 0.0551], ["Si", 0.0008, 0.3329, 0.0551], ["C", 0.1667, 0.5, 0.0693], ["C", 0.3333, 0.8333, 0.0693], ["C", 0.1667, 1.0, 0.0693], ["C", 0.3333, 0.3333, 0.0693], ["C", 0.5, 0.6667, 0.0693], ["C", 0.5, 0.1667, 0.0693], ["C", 0.6667, 0.5, 0.0693], ["C", 0.8333, 0.8333, 0.0693], ["C", 0.6667, 1.0, 0.0693], ["C", 0.8333, 0.3333, 0.0693], ["C", 0.0, 0.6667, 0.0693], ["C", 0.0, 0.1667, 0.0693], ["Si", 0.1667, 0.5, 0.1111], ["Si", 0.3333, 0.8333, 0.1111], ["Si", 0.1667, 1.0, 0.1111], ["Si", 0.3333, 0.3333, 0.1111], ["Si", 0.5, 0.6667, 0.1111], ["Si", 0.5, 0.1667, 0.1111], ["Si", 0.6667, 0.5, 0.1111], ["Si", 0.8333, 0.8333, 0.1111], ["Si", 0.6667, 1.0, 0.1111], ["Si", 0.8333, 0.3333, 0.1111], ["Si", 0.0, 0.6667, 0.1111], ["Si", 0.0, 0.1667, 0.1111], ["C", 0.1667, 0.6667, 0.125], ["C", 0.3333, 0.0, 0.125], ["C", 0.1667, 0.1667, 0.125], ["C", 0.3333, 0.5, 0.125], ["C", 0.5, 0.8333, 0.125], ["C", 0.5, 0.3333, 0.125], ["C", 0.6667, 0.6667, 0.125], ["C", 0.8333, 0.0, 0.125], ["C", 0.6667, 0.1667, 0.125], ["C", 0.8333, 0.5, 0.125], ["C", 0.0, 0.8333, 0.125], ["C", 0.0, 0.3333, 0.125], ["Si", 0.1667, 0.6667, 0.1667], ["Si", 0.3333, 0.0, 0.1667], ["Si", 0.1667, 0.1667, 0.1667], ["Si", 0.3333, 0.5, 0.1667], ["Si", 0.5, 0.8333, 0.1667], ["Si", 0.5, 0.3333, 0.1667], ["Si", 0.6667, 0.6667, 0.1667], ["Si", 0.8333, 0.0, 0.1667], ["Si", 0.6667, 0.1667, 0.1667], ["Si", 0.8333, 0.5, 0.1667], ["Si", 0.0, 0.8333, 0.1667], ["Si", 0.0, 0.3333, 0.1667], ["C", 1.0, 0.5, 0.1804], ["C", 0.1667, 0.8333, 0.1804], ["C", 0.0, 0.0, 0.1804], ["C", 0.1667, 0.3333, 0.1804], ["C", 0.3333, 0.6667, 0.1804], ["C", 0.3333, 0.1667, 0.1804], ["C", 0.5, 0.5, 0.1804], ["C", 0.6667, 0.8333, 0.1804], ["C", 0.5, 1.0, 0.1804], ["C", 0.6667, 0.3333, 0.1804], ["C", 0.8333, 0.6667, 0.1804], ["C", 0.8333, 0.1667, 0.1804], ["Si", 1.0, 0.5, 0.2222], ["Si", 0.1667, 0.8333, 0.2222], ["Si", 0.0, 0.0, 0.2222], ["Si", 0.1667, 0.3333, 0.2222], ["Si", 0.3333, 0.6667, 0.2222], ["Si", 0.3333, 0.1667, 0.2222], ["Si", 0.5, 0.5, 0.2222], ["Si", 0.6667, 0.8333, 0.2222], ["Si", 0.5, 1.0, 0.2222], ["Si", 0.6667, 0.3333, 0.2222], ["Si", 0.8333, 0.6667, 0.2222], ["Si", 0.8333, 0.1667, 0.2222], ["C", 0.1667, 0.6667, 0.2361], ["C", 0.3333, 0.0, 0.2361], ["C", 0.1667, 0.1667, 0.2361], ["C", 0.3333, 0.5, 0.2361], ["C", 0.5, 0.8333, 0.2361], ["C", 0.5, 0.3333, 0.2361], ["C", 0.6667, 0.6667, 0.2361], ["C", 0.8333, 0.0, 0.2361], ["C", 0.6667, 0.1667, 0.2361], ["C", 0.8333, 0.5, 0.2361], ["C", 0.0, 0.8333, 0.2361], ["C", 0.0, 0.3333, 0.2361], ["H", 0.1667, 0.6667, 0.2597], ["H", 0.3333, 0.0, 0.2597], ["H", 0.1667, 0.1667, 0.2597], ["H", 0.3333, 0.5, 0.2597], ["H", 0.5, 0.8333, 0.2597], ["H", 0.5, 0.3333, 0.2597], ["H", 0.6667, 0.6667, 0.2597], ["H", 0.8333, 0.0, 0.2597], ["H", 0.6667, 0.1667, 0.2597], ["H", 0.8333, 0.5, 0.2597], ["H", 0.0, 0.8333, 0.2597], ["H", 0.0, 0.3333, 0.2597], ["O", 1.0, 0.6359, 0.6867], ["O", 0.419, 0.8144, 0.8651], ["O", 0.738, 0.5592, 0.6907], ["Si", 0.883, 0.6883, 0.6763], ["O", 0.135, 0.4222, 0.8476], ["O", 0.8605, 0.682, 0.6408], ["O", 0.2716, 0.0197, 0.7713], ["O", 0.1887, 0.8376, 0.9644], ["O", 0.6343, 0.348, 0.6422], ["O", 0.5035, 0.2569, 0.8361], ["Si", 0.9608, 0.0242, 0.8639], ["Si", 0.9879, 0.3386, 0.6552], ["O", 0.1457, 0.844, 0.7254], ["O", 0.1371, 0.3463, 0.6415], ["Si", 0.5609, 0.4507, 0.7707], ["O", 0.5933, 0.0405, 0.8328], ["Ho", 0.5416, 0.7561, 0.7737], ["Ho", 0.19, 0.0323, 0.6814], ["O", 0.3528, 0.2057, 0.6428], ["O", 0.8864, 0.0948, 0.8838], ["O", 0.2993, 0.9302, 0.8316], ["O", 0.6194, 0.5068, 0.7374], ["Ho", 0.1768, 0.5871, 0.8085], ["O", 0.9637, 0.8993, 0.8836], ["Si", 0.1631, 0.7467, 0.701], ["Si", 0.8706, 0.54, 0.7818], ["O", 0.4908, 0.3321, 0.8923], ["O", 0.3375, 0.8337, 0.9171], ["O", 0.8896, 0.1338, 0.8012], ["Si", 0.996, 0.4487, 0.8615], ["O", 0.9656, 0.4575, 0.9618], ["O", 0.845, 0.3141, 0.8496], ["Si", 0.4312, 0.8979, 0.8342], ["O", 0.7657, 0.2716, 0.9161], ["O", 0.3426, 0.1746, 0.9629], ["Si", 0.5724, 0.5618, 0.7065], ["O", 0.9302, 0.6903, 0.8005], ["O", 0.0259, 0.4747, 0.8958], ["O", 0.7429, 0.2429, 0.7426], ["Si", 0.4519, 0.7938, 0.8989], ["O", 0.944, 0.8477, 0.6897], ["Ho", 0.1806, 0.5023, 0.927], ["O", 0.8577, 0.1818, 0.6408], ["Si", 0.5203, 0.3846, 0.858], ["O", 0.1384, 0.1341, 0.7464], ["Si", 0.6745, 0.66, 0.9509], ["O", 0.4233, 0.5614, 0.725], ["Ho", 0.4702, 0.8323, 0.6725], ["O", 0.9444, 0.3404, 0.6884], ["O", 0.3406, 0.6707, 0.6408], ["Si", 0.4964, 0.3653, 0.6546], ["O", 0.0573, 0.006, 0.8004], ["O", 0.667, 0.8027, 0.9652], ["Ho", 0.2906, 0.1143, 0.816], ["O", 0.369, 0.3948, 0.8484], ["O", 0.3229, 0.6895, 0.9645], ["Si", 0.2113, 0.3332, 0.8633], ["O", 0.9172, 0.5976, 0.7485], ["O", 0.4076, 0.7751, 0.8096], ["O", 0.0679, 0.1481, 0.6921], ["O", 0.8089, 0.6519, 0.9662], ["O", 0.3961, 0.6296, 0.9082], ["Si", 0.7202, 0.0832, 0.7345], ["Ho", 0.8283, 0.43, 0.7134], ["Ho", 0.3725, 0.3278, 0.9296], ["O", 0.3495, 0.1459, 0.7153], ["O", 0.506, 0.0015, 0.6416], ["O", 0.6723, 0.5351, 0.8535], ["O", 0.195, 0.3573, 0.9616], ["O", 0.1359, 0.373, 0.7311], ["O", 0.8867, 0.1031, 0.7328], ["O", 0.9826, 0.4737, 0.6387], ["Ho", 0.7441, 0.2103, 0.7988], ["O", 0.6703, 0.8577, 0.6416], ["Ho", 0.8295, 0.9376, 0.9227], ["O", 0.4764, 0.4044, 0.6876], ["Ho", 0.02, 0.857, 0.7618], ["O", 0.4985, 0.4988, 0.6373], ["O", 0.4115, 0.2899, 0.7697], ["Si", 0.0591, 0.2, 0.725], ["O", 0.6295, 0.99, 0.7631], ["O", 0.7998, 0.8608, 0.7783], ["O", 0.9768, 0.9963, 0.9613], ["O", 0.0326, 0.6005, 0.8456], ["Ho", 0.8832, 0.7034, 0.8487], ["Ho", 0.701, 0.1339, 0.8783], ["O", 0.6799, 0.329, 0.9655], ["O", 0.4815, 0.9798, 0.9655], ["Si", 0.3354, 0.8451, 0.9519], ["Si", 0.8963, 0.9878, 0.8018], ["O", 0.6167, 0.9211, 0.9058], ["O", 0.9451, 0.4463, 0.7919], ["O", 0.6547, 0.0063, 0.7028], ["O", 0.2084, 0.3364, 0.8989], ["O", 0.2785, 0.6034, 0.7653], ["O", 0.6935, 0.4263, 0.7847], ["O", 0.1218, 0.1579, 0.8527], ["O", 0.2621, 0.8593, 0.6756], ["O", 0.8552, 0.922, 0.8366], ["Si", 0.3036, 0.1483, 0.7482], ["Si", 0.8063, 0.3093, 0.9492], ["O", 0.7093, 0.7001, 0.9177], ["O", 0.011, 0.0022, 0.6415], ["O", 0.5227, 0.5151, 0.9632], ["O", 0.6332, 0.7283, 0.6951], ["Si", 0.2658, 0.5403, 0.7323], ["Ho", 0.8298, 0.9673, 0.6781], ["O", 0.5368, 0.5632, 0.7888], ["O", 0.8208, 0.1741, 0.9643], ["O", 0.2392, 0.6486, 0.7095]]}, "structure_after_r2scan": {"lattice_angstrom": [[9.228, 5.328, 0.0], [-9.228, 5.328, 0.0], [0.0, 0.0, 45.323]], "sites_fractional": [["Si", 0.9957, 0.4956, 0.6036], ["Si", 0.1676, 0.8342, 0.598], ["Si", 0.003, 0.0036, 0.6063], ["Si", 0.1646, 0.3385, 0.6054], ["Si", 0.3398, 0.6699, 0.6061], ["Si", 0.3351, 0.1749, 0.6056], ["Si", 0.5001, 0.5041, 0.6024], ["Si", 0.6692, 0.8396, 0.6064], ["Si", 0.5049, 0.0015, 0.6066], ["Si", 0.6627, 0.3358, 0.6058], ["Si", 0.8373, 0.668, 0.6055], ["Si", 0.8365, 0.1681, 0.6045], ["C", 0.167, 0.6662, 0.5918], ["C", 0.3353, 0.0047, 0.5927], ["C", 0.1683, 0.1712, 0.5922], ["C", 0.3322, 0.5018, 0.5906], ["C", 0.5024, 0.8364, 0.5907], ["C", 0.4995, 0.3348, 0.5898], ["C", 0.6711, 0.6718, 0.5919], ["C", 0.8363, 0.002, 0.5912], ["C", 0.6685, 0.1708, 0.5922], ["C", 0.8313, 0.5004, 0.5912], ["C", 0.0011, 0.8354, 0.5907], ["C", 0.9999, 0.3339, 0.5892], ["Si", 0.1668, 0.6659, 0.5489], ["Si", 0.3341, 0.0013, 0.549], ["Si", 0.167, 0.1682, 0.5499], ["Si", 0.3328, 0.5001, 0.5493], ["Si", 0.5012, 0.8338, 0.5497], ["Si", 0.4995, 0.3332, 0.5488], ["Si", 0.6677, 0.668, 0.5497], ["Si", 0.8337, 0.0005, 0.5497], ["Si", 0.6675, 0.1674, 0.5499], ["Si", 0.8319, 0.4991, 0.5494], ["Si", 0.9994, 0.8336, 0.5486], ["Si", 0.9997, 0.3327, 0.5486], ["C", 0.1667, 0.5, 0.5353], ["C", 0.3333, 0.8333, 0.5353], ["C", 0.1667, 1.0, 0.5353], ["C", 0.3333, 0.3333, 0.5353], ["C", 0.5, 0.6667, 0.5353], ["C", 0.5, 0.1667, 0.5353], ["C", 0.6667, 0.5, 0.5353], ["C", 0.8333, 0.8333, 0.5353], ["C", 0.6667, 1.0, 0.5353], ["C", 0.8333, 0.3333, 0.5353], ["C", 0.0, 0.6667, 0.5353], ["C", 0.0, 0.1667, 0.5353], ["Si", 0.1667, 0.5, 0.4935], ["Si", 0.3333, 0.8333, 0.4935], ["Si", 0.1667, 1.0, 0.4935], ["Si", 0.3333, 0.3333, 0.4935], ["Si", 0.5, 0.6667, 0.4935], ["Si", 0.5, 0.1667, 0.4935], ["Si", 0.6667, 0.5, 0.4935], ["Si", 0.8333, 0.8333, 0.4935], ["Si", 0.6667, 1.0, 0.4935], ["Si", 0.8333, 0.3333, 0.4935], ["Si", 0.0, 0.6667, 0.4935], ["Si", 0.0, 0.1667, 0.4935], ["C", 0.1667, 0.6667, 0.4796], ["C", 0.3333, 0.0, 0.4796], ["C", 0.1667, 0.1667, 0.4796], ["C", 0.3333, 0.5, 0.4796], ["C", 0.5, 0.8333, 0.4796], ["C", 0.5, 0.3333, 0.4796], ["C", 0.6667, 0.6667, 0.4796], ["C", 0.8333, 0.0, 0.4796], ["C", 0.6667, 0.1667, 0.4796], ["C", 0.8333, 0.5, 0.4796], ["C", 0.0, 0.8333, 0.4796], ["C", 0.0, 0.3333, 0.4796], ["Si", 0.1667, 0.6667, 0.438], ["Si", 0.3333, 0.0, 0.438], ["Si", 0.1667, 0.1667, 0.438], ["Si", 0.3333, 0.5, 0.438], ["Si", 0.5, 0.8333, 0.438], ["Si", 0.5, 0.3333, 0.438], ["Si", 0.6667, 0.6667, 0.438], ["Si", 0.8333, 0.0, 0.438], ["Si", 0.6667, 0.1667, 0.438], ["Si", 0.8333, 0.5, 0.438], ["Si", 0.0, 0.8333, 0.438], ["Si", 0.0, 0.3333, 0.438], ["C", 1.0, 0.5, 0.4242], ["C", 0.1667, 0.8333, 0.4242], ["C", 0.0, 0.0, 0.4242], ["C", 0.1667, 0.3333, 0.4242], ["C", 0.3333, 0.6667, 0.4242], ["C", 0.3333, 0.1667, 0.4242], ["C", 0.5, 0.5, 0.4242], ["C", 0.6667, 0.8333, 0.4242], ["C", 0.5, 1.0, 0.4242], ["C", 0.6667, 0.3333, 0.4242], ["C", 0.8333, 0.6667, 0.4242], ["C", 0.8333, 0.1667, 0.4242], ["Si", 1.0, 0.5, 0.3824], ["Si", 0.1667, 0.8333, 0.3824], ["Si", 0.0, 0.0, 0.3824], ["Si", 0.1667, 0.3333, 0.3824], ["Si", 0.3333, 0.6667, 0.3824], ["Si", 0.3333, 0.1667, 0.3824], ["Si", 0.5, 0.5, 0.3824], ["Si", 0.6667, 0.8333, 0.3824], ["Si", 0.5, 1.0, 0.3824], ["Si", 0.6667, 0.3333, 0.3824], ["Si", 0.8333, 0.6667, 0.3824], ["Si", 0.8333, 0.1667, 0.3824], ["C", 0.1667, 0.6667, 0.3685], ["C", 0.3333, 0.0, 0.3685], ["C", 0.1667, 0.1667, 0.3685], ["C", 0.3333, 0.5, 0.3685], ["C", 0.5, 0.8333, 0.3685], ["C", 0.5, 0.3333, 0.3685], ["C", 0.6667, 0.6667, 0.3685], ["C", 0.8333, 0.0, 0.3685], ["C", 0.6667, 0.1667, 0.3685], ["C", 0.8333, 0.5, 0.3685], ["C", 0.0, 0.8333, 0.3685], ["C", 0.0, 0.3333, 0.3685], ["H", 0.1667, 0.6667, 0.3449], ["H", 0.3333, 0.0, 0.3449], ["H", 0.1667, 0.1667, 0.3449], ["H", 0.3333, 0.5, 0.3449], ["H", 0.5, 0.8333, 0.3449], ["H", 0.5, 0.3333, 0.3449], ["H", 0.6667, 0.6667, 0.3449], ["H", 0.8333, 0.0, 0.3449], ["H", 0.6667, 0.1667, 0.3449], ["H", 0.8333, 0.5, 0.3449], ["H", 0.0, 0.8333, 0.3449], ["H", 0.0, 0.3333, 0.3449], ["Si", 0.9924, 0.4894, 0.9984], ["Si", 0.1653, 0.8324, 0.0004], ["Si", 0.9962, 0.9989, 0.9965], ["Si", 0.17, 0.3328, 0.9972], ["Si", 0.3308, 0.6669, 0.0005], ["Si", 0.3311, 0.1626, 0.9986], ["Si", 0.5013, 0.4988, 0.001], ["Si", 0.6659, 0.828, 0.0013], ["Si", 0.4979, 0.9982, 0.0017], ["Si", 0.6653, 0.3299, 0.0008], ["Si", 0.8317, 0.6623, 0.0016], ["Si", 0.8307, 0.1627, 0.0003], ["C", 0.1603, 0.6604, 0.0129], ["C", 0.3313, 0.9981, 0.0146], ["C", 0.1646, 0.1646, 0.0121], ["C", 0.3342, 0.5007, 0.0127], ["C", 0.4994, 0.8306, 0.0141], ["C", 0.4987, 0.3312, 0.0133], ["C", 0.6656, 0.663, 0.0155], ["C", 0.8309, 0.9972, 0.0133], ["C", 0.6648, 0.1639, 0.0145], ["C", 0.8328, 0.4965, 0.0141], ["C", 0.9988, 0.8327, 0.0126], ["C", 0.001, 0.3297, 0.0128], ["Si", 0.1645, 0.6647, 0.0552], ["Si", 0.3326, 0.0001, 0.0557], ["Si", 0.1656, 0.166, 0.0543], ["Si", 0.3334, 0.5, 0.0552], ["Si", 0.5, 0.8327, 0.0558], ["Si", 0.4997, 0.3329, 0.0553], ["Si", 0.6662, 0.6658, 0.0563], ["Si", 0.8333, 0.9999, 0.0552], ["Si", 0.6661, 0.166, 0.0558], ["Si", 0.8338, 0.4994, 0.0556], ["Si", 0.0003, 0.834, 0.0549], ["Si", 0.0007, 0.3327, 0.0549], ["C", 0.1667, 0.5, 0.0693], ["C", 0.3333, 0.8333, 0.0693], ["C", 0.1667, 1.0, 0.0693], ["C", 0.3333, 0.3333, 0.0693], ["C", 0.5, 0.6667, 0.0693], ["C", 0.5, 0.1667, 0.0693], ["C", 0.6667, 0.5, 0.0693], ["C", 0.8333, 0.8333, 0.0693], ["C", 0.6667, 1.0, 0.0693], ["C", 0.8333, 0.3333, 0.0693], ["C", 0.0, 0.6667, 0.0693], ["C", 0.0, 0.1667, 0.0693], ["Si", 0.1667, 0.5, 0.1111], ["Si", 0.3333, 0.8333, 0.1111], ["Si", 0.1667, 1.0, 0.1111], ["Si", 0.3333, 0.3333, 0.1111], ["Si", 0.5, 0.6667, 0.1111], ["Si", 0.5, 0.1667, 0.1111], ["Si", 0.6667, 0.5, 0.1111], ["Si", 0.8333, 0.8333, 0.1111], ["Si", 0.6667, 1.0, 0.1111], ["Si", 0.8333, 0.3333, 0.1111], ["Si", 0.0, 0.6667, 0.1111], ["Si", 0.0, 0.1667, 0.1111], ["C", 0.1667, 0.6667, 0.125], ["C", 0.3333, 0.0, 0.125], ["C", 0.1667, 0.1667, 0.125], ["C", 0.3333, 0.5, 0.125], ["C", 0.5, 0.8333, 0.125], ["C", 0.5, 0.3333, 0.125], ["C", 0.6667, 0.6667, 0.125], ["C", 0.8333, 0.0, 0.125], ["C", 0.6667, 0.1667, 0.125], ["C", 0.8333, 0.5, 0.125], ["C", 0.0, 0.8333, 0.125], ["C", 0.0, 0.3333, 0.125], ["Si", 0.1667, 0.6667, 0.1667], ["Si", 0.3333, 0.0, 0.1667], ["Si", 0.1667, 0.1667, 0.1667], ["Si", 0.3333, 0.5, 0.1667], ["Si", 0.5, 0.8333, 0.1667], ["Si", 0.5, 0.3333, 0.1667], ["Si", 0.6667, 0.6667, 0.1667], ["Si", 0.8333, 0.0, 0.1667], ["Si", 0.6667, 0.1667, 0.1667], ["Si", 0.8333, 0.5, 0.1667], ["Si", 0.0, 0.8333, 0.1667], ["Si", 0.0, 0.3333, 0.1667], ["C", 1.0, 0.5, 0.1804], ["C", 0.1667, 0.8333, 0.1804], ["C", 0.0, 0.0, 0.1804], ["C", 0.1667, 0.3333, 0.1804], ["C", 0.3333, 0.6667, 0.1804], ["C", 0.3333, 0.1667, 0.1804], ["C", 0.5, 0.5, 0.1804], ["C", 0.6667, 0.8333, 0.1804], ["C", 0.5, 1.0, 0.1804], ["C", 0.6667, 0.3333, 0.1804], ["C", 0.8333, 0.6667, 0.1804], ["C", 0.8333, 0.1667, 0.1804], ["Si", 1.0, 0.5, 0.2222], ["Si", 0.1667, 0.8333, 0.2222], ["Si", 0.0, 0.0, 0.2222], ["Si", 0.1667, 0.3333, 0.2222], ["Si", 0.3333, 0.6667, 0.2222], ["Si", 0.3333, 0.1667, 0.2222], ["Si", 0.5, 0.5, 0.2222], ["Si", 0.6667, 0.8333, 0.2222], ["Si", 0.5, 1.0, 0.2222], ["Si", 0.6667, 0.3333, 0.2222], ["Si", 0.8333, 0.6667, 0.2222], ["Si", 0.8333, 0.1667, 0.2222], ["C", 0.1667, 0.6667, 0.2361], ["C", 0.3333, 0.0, 0.2361], ["C", 0.1667, 0.1667, 0.2361], ["C", 0.3333, 0.5, 0.2361], ["C", 0.5, 0.8333, 0.2361], ["C", 0.5, 0.3333, 0.2361], ["C", 0.6667, 0.6667, 0.2361], ["C", 0.8333, 0.0, 0.2361], ["C", 0.6667, 0.1667, 0.2361], ["C", 0.8333, 0.5, 0.2361], ["C", 0.0, 0.8333, 0.2361], ["C", 0.0, 0.3333, 0.2361], ["H", 0.1667, 0.6667, 0.2597], ["H", 0.3333, 0.0, 0.2597], ["H", 0.1667, 0.1667, 0.2597], ["H", 0.3333, 0.5, 0.2597], ["H", 0.5, 0.8333, 0.2597], ["H", 0.5, 0.3333, 0.2597], ["H", 0.6667, 0.6667, 0.2597], ["H", 0.8333, 0.0, 0.2597], ["H", 0.6667, 0.1667, 0.2597], ["H", 0.8333, 0.5, 0.2597], ["H", 0.0, 0.8333, 0.2597], ["H", 0.0, 0.3333, 0.2597], ["O", 0.0081, 0.623, 0.6869], ["O", 0.4742, 0.8777, 0.8673], ["O", 0.7481, 0.5453, 0.6912], ["Si", 0.8913, 0.676, 0.6763], ["O", 0.1469, 0.4254, 0.848], ["O", 0.8647, 0.6736, 0.641], ["O", 0.2863, 0.9979, 0.7691], ["O", 0.1874, 0.8364, 0.9642], ["O", 0.635, 0.3446, 0.642], ["O", 0.4877, 0.2316, 0.8403], ["Si", 0.9658, 0.016, 0.8638], ["Si", 0.9919, 0.3353, 0.6553], ["O", 0.1536, 0.8379, 0.7235], ["O", 0.1403, 0.344, 0.6414], ["Si", 0.5808, 0.4308, 0.7713], ["O", 0.609, 0.046, 0.8259], ["Ho", 0.5602, 0.7335, 0.7738], ["Ho", 0.2012, 0.0197, 0.6822], ["O", 0.3537, 0.1999, 0.6432], ["O", 0.8772, 0.0757, 0.8825], ["O", 0.3083, 0.8726, 0.8234], ["O", 0.6308, 0.4852, 0.7374], ["Ho", 0.2018, 0.6151, 0.8114], ["O", 0.9684, 0.891, 0.8835], ["Si", 0.1719, 0.7338, 0.7008], ["Si", 0.8939, 0.5314, 0.7825], ["O", 0.4931, 0.3278, 0.8948], ["O", 0.3423, 0.8447, 0.9167], ["O", 0.9195, 0.1258, 0.799], ["Si", 0.0014, 0.4385, 0.8617], ["O", 0.9654, 0.4546, 0.9611], ["O", 0.8545, 0.3001, 0.849], ["Si", 0.4668, 0.89, 0.8313], ["O", 0.7641, 0.2627, 0.9151], ["O", 0.3397, 0.1672, 0.9634], ["Si", 0.5877, 0.5534, 0.7077], ["O", 0.9496, 0.6814, 0.8008], ["O", 0.0256, 0.4586, 0.8963], ["O", 0.7624, 0.2279, 0.7437], ["Si", 0.4637, 0.81, 0.9004], ["O", 0.956, 0.8373, 0.6889], ["Ho", 0.1871, 0.501, 0.9264], ["O", 0.8606, 0.1802, 0.6408], ["Si", 0.5185, 0.3717, 0.8601], ["O", 0.1599, 0.124, 0.7463], ["Si", 0.6733, 0.6574, 0.9506], ["O", 0.445, 0.5649, 0.729], ["Ho", 0.4836, 0.8388, 0.6713], ["O", 0.9553, 0.336, 0.6891], ["O", 0.3497, 0.6713, 0.6409], ["Si", 0.4973, 0.3595, 0.6551], ["O", 0.0817, 0.9921, 0.8016], ["O", 0.6676, 0.8, 0.9651], ["Ho", 0.3086, 0.0777, 0.8141], ["O", 0.3796, 0.3983, 0.8506], ["O", 0.3235, 0.69, 0.9637], ["Si", 0.2188, 0.3318, 0.8638], ["O", 0.9356, 0.5865, 0.7487], ["O", 0.4559, 0.7498, 0.815], ["O", 0.0881, 0.1412, 0.6922], ["O", 0.8076, 0.6498, 0.9658], ["O", 0.3924, 0.6397, 0.9043], ["Si", 0.7383, 0.0682, 0.7341], ["Ho", 0.8369, 0.4177, 0.7145], ["Ho", 0.3703, 0.3197, 0.931], ["O", 0.3695, 0.1346, 0.7143], ["O", 0.5086, 0.0029, 0.6415], ["O", 0.6772, 0.5138, 0.854], ["O", 0.1965, 0.3567, 0.9615], ["O", 0.1587, 0.3656, 0.7323], ["O", 0.9068, 0.0932, 0.7321], ["O", 0.9829, 0.4688, 0.6389], ["Ho", 0.7829, 0.2109, 0.7976], ["O", 0.6748, 0.8568, 0.6421], ["Ho", 0.8328, 0.9331, 0.923], ["O", 0.4817, 0.4004, 0.6884], ["Ho", 0.0346, 0.8427, 0.7619], ["O", 0.4961, 0.4914, 0.6379], ["O", 0.4345, 0.267, 0.7703], ["Si", 0.0803, 0.1921, 0.7253], ["O", 0.6464, 0.9626, 0.7608], ["O", 0.8291, 0.8512, 0.7773], ["O", 0.9773, 0.995, 0.9614], ["O", 0.0323, 0.5924, 0.8476], ["Ho", 0.8832, 0.6882, 0.8492], ["Ho", 0.6989, 0.1228, 0.8777], ["O", 0.6809, 0.326, 0.9649], ["O", 0.48, 0.9793, 0.9657], ["Si", 0.3348, 0.8465, 0.9517], ["Si", 0.9212, 0.9779, 0.8012], ["O", 0.6249, 0.9258, 0.9115], ["O", 0.976, 0.4466, 0.7931], ["O", 0.675, 0.0031, 0.7014], ["O", 0.2148, 0.3366, 0.8997], ["O", 0.2932, 0.6032, 0.7678], ["O", 0.7176, 0.4112, 0.7848], ["O", 0.1237, 0.1565, 0.8541], ["O", 0.2703, 0.845, 0.6751], ["O", 0.8683, 0.9132, 0.8355], ["Si", 0.3227, 0.133, 0.7475], ["Si", 0.8064, 0.3054, 0.9482], ["O", 0.7071, 0.6982, 0.9173], ["O", 0.0107, 0.9951, 0.6414], ["O", 0.521, 0.5125, 0.9628], ["O", 0.6531, 0.7199, 0.6964], ["Si", 0.2815, 0.5368, 0.7349], ["Ho", 0.8428, 0.9564, 0.678], ["O", 0.5613, 0.5452, 0.7896], ["O", 0.8208, 0.1722, 0.9641], ["O", 0.247, 0.6381, 0.7116]]}, "definitions": "The barrier for holes is the channel's valence edge less the insulator's, and that for electrons is the insulator's conduction edge less the channel's. By our own rule, the glass's valence edge passes over one filled level for every 20 anions, which in oxides usually puts it 0.2 to 0.7 eV under the highest, and with nitrogen can put it further. Its conduction edge passes over up to as many empty levels that are spread over fewer than ten atoms.", "run_times": ["r²SCAN and HSE06 on the channel's crystal in our DFT code (8 atoms): 8 s on 16 vCPUs (Intel Xeon).", "melt, quench and vibrations of the glass with PET-MAD, 6 runs (112 atoms): 2,403 to 2,603 s each on 4 vCPUs (AMD EPYC).", "r²SCAN relaxation of the glass in our DFT code, 6 runs (112 atoms): 119 to 552 s each on 16 vCPUs (AMD EPYC, Intel Xeon).", "levels of the glass in our DFT code, once with HSE06 and twice with dielectric-dependent PBE0, 6 runs (112 atoms): 223 to 451 s each on 16 vCPUs (AMD EPYC, Intel Xeon).", "melt and quench of the insulator on the channel with PET-MAD, 10 runs (278 atoms): 1,169 to 2,249 s each on 16 vCPUs (AMD EPYC).", "r²SCAN relaxation of the stack in our DFT code, 10 runs (374 atoms): 228 to 746 s each on 16 vCPUs (Intel Xeon)."]}